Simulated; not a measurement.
{"material": "amorphous SiO₂/largely crystalline HfO₂ with an oxide layer of 75% Nd and 25% Mo", "family": "dipole layers between amorphous silica and largely crystalline hafnia", "design": {"dopant": "Nd", "codopant": "Mo", "share": 25}, "added_cations_1e14_per_cm2": {"Mo": 1.81, "Nd": 5.44}, "method": "Learned potentials made this structure. NEP89 quenched the two films, and PET-MAD relaxed them, and then, with every mass set to 25 u, melted the middle of the stack at 5000 K, held it at 3200 K for 4.5 ps, cooled it to 1400 K in 9 ps and then to 100 K, and relaxed it. r²SCAN in our DFT code at 500 eV (PAW, Γ point, dipole correction) then relaxed it for up to 12 steps, towards 0.12 eV/Å. Atoms tagged 0 stayed where the potentials put them, and those tagged 2 moved as one body. The undoped stacks' and crystalline oxides' values were calculated beforehand in our DFT code, with the same PAW files. A threshold shift is the vacuum step of a blank, which is the same stack with a layer of HfO₂, less this stack's. The learned potential is poor for open 4f shells, so it melted La in place of Nd, and only the DFT relaxation tells the two apart. There Nd is trivalent, with its 4f electrons held in the core, so their levels are left out of the gap.", "check_against_measurements": "This method missed its check: for six elements, differences between mean shifts were 0.32 V off, where 0.25 was allowed and predicting no change gives 0.44. That supports a large change's direction, and not its size. The other quantities are unchecked. No measured shift was compared for Mo. No measured shift was compared for Nd.", "limits": "There is no silicon channel, gate metal or fixed charge, and the layer was put at the interface by hand. The potentials have no explicit long-range electrostatics. PET-MAD's energies favour large dipoles more than r²SCAN's do, so it probably exaggerates differences between layers. The slab's free faces can set its gap. The melt's height is fixed by an assumed volume for each oxide, which the added thickness mostly repeats.", "note": "This is one small glass. Its step scatters from glass to glass by 0.6 to 1.2 V, depending on the layer, so only the mean of many is a prediction. A state's shares are as our DFT code divides it among the atoms, and another division would give other shares.", "caution": "Some of these results are doubtful; see the notes after them.", "zero_of_the_shifts": "The blank only adds HfO₂ to HfO₂, which should shift nothing, yet its vacuum step lies 0.26 ± 0.05 V from that of the stack with no layer, for an unknown cause. So the zero of these shifts is unsure by about that much, and those from the blank were mostly more negative than the measured ones.", "threshold_shift_of_all_cells_V": {"mean": -0.444, "standard_error": 0.076, "cells": 126, "mean_from_the_stack_with_no_layer": -0.181}, "r2SCAN": {"vacuum_step_hafnia_less_silica_eV": -1.15, "slab_gap_eV": 2.912, "highest_filled_state_shares": {"Si": 0.05, "O": 0.94, "Hf": 0.0, "Nd": 0.02, "Mo": 0.0}, "lowest_empty_state_shares": {"Si": 0.0, "O": 0.39, "Hf": 0.01, "Nd": 0.03, "Mo": 0.57}, "threshold_shift_V": -0.359, "largest_force_left_eV_per_angstrom": 0.154, "dopants": {"Mo": {"effective_coordination_number": 3.88, "oxygen_bond_angstrom": 1.777, "share_of_its_oxygens_on_Si": 0.0, "share_of_its_oxygens_on_Hf": 0.5}, "Nd": {"effective_coordination_number": 5.03, "oxygen_bond_angstrom": 2.361, "share_of_its_oxygens_on_Si": 0.47, "share_of_its_oxygens_on_Hf": 0.59}}, "Si_O_Si_bridges": 39, "oxygens_on_one_Si": 18, "O_O_bonds": 0}, "structure_from_the_learned_potentials": {"cell_angstrom": [10.5, 10.5, 30.0], "elements": "Si O O O O O O Si O Si O O Si O Si Si O O O O O O O Si O Si Si Si O Si O O Si O Si O O O Si Si O O O O O O Si Si O O O O O O Si Si O O O O O Si Si O O O O Si O Si O Si O Hf Hf O Hf Hf Hf O O Hf Hf O O Hf Hf O Hf O O O O O O O Hf O Hf Hf O O O Hf O O O O O O Hf O O Hf O O O Hf O O O Hf O O O Hf O Hf O O O O O O O Hf Hf O Hf Hf O O O O Nd O O Nd O O Nd O O O Nd O Nd O O O O Nd O Mo O Mo O", "tags": "00010101010100010110011010101001110000010110100111100011001011001011111012222121222122121121212221111221221122111111122222211221112121211221211111111111111111111111111", "positions_angstrom": [[4.192, 7.309, 6.325], [10.113, 2.678, 7.001], [5.676, 0.878, 5.203], [3.262, 3.48, 15.559], [7.445, 2.252, 6.709], [5.059, 4.792, 11.448], [2.158, 2.069, 6.48], [6.26, 5.879, 11.306], [2.629, 6.923, 6.098], [0.949, 1.61, 12.393], [1.363, 6.406, 8.426], [3.972, 6.277, 9.601], [7.486, 5.762, 8.66], [6.693, 7.176, 8.547], [5.198, 10.013, 6.022], [7.976, 0.376, 9.736], [8.448, 8.192, 6.459], [7.348, 5.306, 10.195], [2.029, 2.383, 13.318], [10.499, 6.681, 6.058], [5.989, 3.708, 5.335], [3.43, 2.973, 10.799], [1.834, 7.825, 10.457], [3.377, 1.341, 7.276], [1.116, 0.004, 12.567], [1.363, 6.176, 6.798], [9.158, 0.076, 15.196], [5.959, 2.256, 6.086], [3.743, 6.029, 16.247], [1.162, 3.162, 7.161], [6.44, 9.789, 7.044], [9.062, 4.457, 15.15], [2.34, 6.492, 9.752], [0.256, 10.39, 15.322], [8.837, 1.728, 7.306], [5.156, 6.067, 5.966], [8.263, 9.516, 8.862], [6.666, 4.734, 7.706], [5.213, 7.354, 9.163], [3.262, 2.296, 14.446], [4.788, 8.552, 5.419], [6.438, 0.59, 10.045], [5.536, 9.549, 15.699], [4.737, 2.256, 7.186], [8.916, 0.192, 11.077], [1.644, 3.34, 8.717], [6.424, 5.077, 6.112], [8.671, 0.963, 12.5], [7.308, 1.795, 12.568], [9.716, 6.712, 16.442], [5.817, 4.412, 15.762], [8.926, 6.031, 7.976], [8.643, 1.626, 8.914], [3.774, 10.405, 6.692], [4.324, 4.456, 16.312], [9.98, 5.754, 15.121], [4.245, 7.67, 7.923], [7.83, 5.786, 5.611], [5.738, 7.372, 10.777], [1.404, 4.589, 6.475], [4.693, 2.304, 13.694], [3.429, 4.553, 11.552], [8.938, 6.659, 6.466], [8.978, 0.225, 6.694], [9.912, 2.027, 12.732], [2.813, 1.052, 8.773], [2.159, 5.176, 10.72], [2.289, 2.311, 9.775], [1.163, 1.798, 10.793], [8.015, 7.096, 13.241], [8.408, 7.864, 11.907], [8.029, 9.513, 7.251], [1.086, 5.63, 15.142], [9.525, 1.445, 24.37], [4.277, 9.278, 23.269], [0.778, 7.839, 24.793], [6.026, 1.443, 24.371], [2.509, 4.849, 20.569], [9.525, 6.694, 24.369], [2.797, 8.501, 15.632], [2.527, 8.162, 22.977], [7.775, 9.281, 23.272], [2.527, 6.691, 24.366], [10.491, 1.536, 20.21], [0.773, 5.399, 24.736], [0.776, 4.028, 23.267], [0.348, 6.576, 18.177], [7.771, 5.401, 24.742], [2.47, 8.545, 20.354], [7.152, 7.716, 14.483], [7.777, 2.593, 24.796], [6.746, 9.397, 18.268], [6.026, 2.914, 22.981], [4.195, 9.187, 21.199], [7.777, 7.842, 24.797], [4.276, 7.84, 24.795], [7.775, 4.031, 23.27], [2.918, 0.888, 15.214], [9.558, 5.086, 20.6], [5.827, 9.492, 20.073], [7.731, 9.415, 21.004], [2.526, 2.911, 22.975], [4.274, 2.59, 24.795], [3.768, 6.612, 18.32], [7.771, 0.152, 24.745], [9.514, 0.192, 22.785], [9.45, 8.077, 18.627], [3.346, 6.69, 20.402], [0.779, 2.59, 24.794], [2.522, 0.187, 22.784], [2.68, 6.537, 14.38], [4.254, 4.241, 17.925], [4.449, 4.261, 20.995], [4.893, 2.626, 19.04], [8.187, 1.337, 18.564], [0.661, 9.146, 21.104], [1.977, 7.928, 18.409], [0.777, 9.278, 23.268], [9.525, 8.166, 22.981], [6.021, 0.191, 22.785], [0.773, 0.149, 24.738], [4.276, 4.029, 23.268], [2.523, 5.437, 22.783], [8.057, 6.574, 20.657], [2.454, 10.491, 19.456], [6.026, 6.691, 24.369], [6.02, 5.44, 22.783], [6.291, 5.254, 20.513], [0.747, 4.082, 21.158], [2.793, 2.78, 19.772], [4.277, 0.148, 24.74], [2.045, 5.375, 18.661], [6.027, 8.164, 22.981], [5.666, 0.935, 20.037], [9.514, 5.441, 22.784], [7.145, 0.569, 17.183], [9.382, 8.208, 20.558], [9.526, 2.915, 22.981], [2.526, 1.442, 24.368], [1.899, 9.743, 14.336], [4.276, 5.398, 24.739], [7.064, 5.793, 12.735], [7.919, 4.005, 21.205], [1.568, 7.93, 13.424], [5.139, 1.001, 11.824], [4.34, 8.593, 18.756], [9.481, 6.617, 13.806], [7.241, 3.463, 14.336], [9.683, 5.024, 18.675], [8.866, 10.283, 13.605], [7.56, 7.573, 16.984], [3.889, 9.864, 13.357], [1.276, 1.615, 17.673], [8.238, 1.427, 15.551], [3.51, 10.104, 17.148], [6.336, 9.613, 12.791], [0.058, 8.504, 11.641], [3.079, 5.024, 13.064], [0.347, 6.692, 20.389], [6.479, 3.624, 19.356], [4.585, 7.294, 13.735], [8.052, 1.582, 20.694], [5.734, 6.365, 18.954], [5.323, 8.893, 14.011], [8.397, 9.594, 16.245], [1.501, 1.52, 19.354], [5.272, 1.472, 17.422]]}, "structure_after_r2SCAN": {"cell_angstrom": [10.5, 10.5, 30.0], "elements": "Si O O O O O O Si O Si O O Si O Si Si O O O O O O O Si O Si Si Si O Si O O Si O Si O O O Si Si O O O O O O Si Si O O O O O O Si Si O O O O O Si Si O O O O Si O Si O Si O Hf Hf O Hf Hf Hf O O Hf Hf O O Hf Hf O Hf O O O O O O O Hf O Hf Hf O O O Hf O O O O O O Hf O O Hf O O O Hf O O O Hf O O O Hf O Hf O O O O O O O Hf Hf O Hf Hf O O O O Nd O O Nd O O Nd O O O Nd O Nd O O O O Nd O Mo O Mo O", "tags": "00010101010100010110011010101001110000010110100111100011001011001011111012222121222122121121212221111221221122111111122222211221112121211221211111111111111111111111111", "positions_angstrom": [[4.192, 7.309, 6.325], [10.113, 2.678, 7.001], [5.676, 0.878, 5.203], [3.202, 3.424, 15.506], [7.445, 2.252, 6.709], [5.047, 4.758, 11.272], [2.158, 2.069, 6.48], [6.303, 5.798, 11.273], [2.629, 6.923, 6.098], [0.948, 1.523, 12.399], [1.363, 6.406, 8.426], [3.782, 6.764, 9.87], [7.486, 5.762, 8.66], [6.693, 7.176, 8.547], [5.198, 10.013, 6.022], [7.971, 0.37, 9.738], [8.448, 8.192, 6.459], [7.409, 5.243, 10.178], [2.073, 2.232, 13.33], [10.499, 6.681, 6.058], [5.989, 3.708, 5.335], [3.435, 2.905, 10.817], [1.352, 7.669, 10.601], [3.377, 1.341, 7.276], [1.058, -0.077, 12.618], [1.363, 6.176, 6.798], [9.103, 0.021, 15.247], [5.959, 2.256, 6.086], [3.66, 5.915, 16.244], [1.162, 3.162, 7.161], [6.44, 9.789, 7.044], [9.056, 4.32, 14.82], [2.165, 6.545, 9.846], [0.196, 10.318, 15.356], [8.837, 1.728, 7.306], [5.156, 6.067, 5.966], [8.263, 9.516, 8.862], [6.666, 4.734, 7.706], [5.213, 7.354, 9.163], [3.272, 2.17, 14.489], [4.788, 8.552, 5.419], [6.436, 0.6, 10.055], [5.571, 9.609, 15.538], [4.737, 2.256, 7.186], [8.875, 0.161, 11.109], [1.644, 3.34, 8.717], [6.424, 5.077, 6.112], [8.654, 0.945, 12.526], [7.282, 1.77, 12.612], [9.503, 6.392, 16.404], [5.77, 4.333, 15.836], [8.926, 6.031, 7.976], [8.643, 1.626, 8.914], [3.774, 10.405, 6.692], [4.255, 4.347, 16.321], [9.917, 5.639, 14.995], [4.245, 7.67, 7.923], [7.83, 5.786, 5.611], [5.843, 7.274, 10.748], [1.404, 4.589, 6.475], [4.73, 2.192, 13.783], [3.44, 4.522, 11.505], [8.938, 6.659, 6.466], [8.978, 0.225, 6.694], [9.92, 1.966, 12.747], [2.813, 1.052, 8.773], [2.201, 5.097, 10.623], [2.275, 2.292, 9.776], [1.168, 1.755, 10.806], [7.893, 6.989, 13.25], [8.208, 7.8, 11.932], [8.029, 9.513, 7.251], [1.024, 5.579, 15.06], [9.24, 0.969, 24.36], [3.992, 8.802, 23.258], [0.493, 7.363, 24.783], [5.741, 0.967, 24.36], [2.211, 4.499, 20.558], [9.24, 6.218, 24.358], [2.948, 8.463, 15.569], [2.242, 7.685, 22.966], [7.49, 8.805, 23.262], [2.241, 6.215, 24.356], [10.292, 1.128, 20.373], [0.488, 4.922, 24.725], [0.491, 3.551, 23.257], [0.059, 6.127, 18.188], [7.486, 4.925, 24.732], [2.209, 8.304, 20.216], [7.055, 7.601, 14.5], [7.492, 2.117, 24.786], [6.288, 9.232, 18.09], [5.741, 2.437, 22.97], [3.931, 8.85, 21.17], [7.492, 7.366, 24.786], [3.99, 7.363, 24.784], [7.49, 3.555, 23.26], [2.916, 0.811, 15.344], [9.247, 4.559, 20.552], [5.539, 9.173, 20.032], [7.446, 8.997, 20.957], [2.241, 2.435, 22.965], [3.989, 2.114, 24.784], [3.472, 6.295, 18.353], [7.486, -0.324, 24.734], [9.229, -0.284, 22.775], [9.086, 7.646, 18.625], [2.935, 6.386, 20.423], [0.493, 2.113, 24.784], [2.236, -0.289, 22.774], [2.665, 6.486, 14.371], [4.066, 4.088, 17.919], [4.166, 3.878, 20.953], [4.689, 2.419, 19.079], [8.05, 0.968, 18.73], [0.382, 8.693, 21.066], [1.65, 7.493, 18.39], [0.492, 8.801, 23.258], [9.24, 7.69, 22.97], [5.736, -0.286, 22.774], [0.488, -0.328, 24.727], [3.991, 3.552, 23.257], [2.238, 4.961, 22.773], [7.798, 6.089, 20.71], [2.092, 10.198, 19.102], [5.741, 6.215, 24.359], [5.735, 4.964, 22.772], [6.02, 4.956, 20.547], [0.48, 3.65, 21.142], [2.541, 2.442, 19.66], [3.991, -0.328, 24.73], [1.769, 4.978, 18.638], [5.742, 7.688, 22.971], [5.386, 0.624, 20.003], [9.229, 4.965, 22.773], [7.057, 0.459, 17.229], [9.11, 7.723, 20.556], [9.241, 2.439, 22.97], [2.241, 0.966, 24.357], [1.881, 9.724, 14.401], [3.991, 4.921, 24.729], [7.015, 5.641, 12.751], [7.641, 3.447, 21.205], [1.508, 7.906, 13.541], [5.152, 1.025, 11.828], [3.97, 8.313, 18.77], [9.428, 6.654, 13.777], [7.158, 3.308, 14.428], [9.423, 4.543, 18.635], [8.796, 10.259, 13.647], [7.456, 7.514, 16.83], [3.788, 9.922, 13.256], [0.578, 1.634, 17.751], [8.172, 1.357, 15.63], [3.8, 9.902, 17.117], [6.237, 9.562, 12.686], [-0.153, 8.455, 11.943], [3.108, 4.996, 13.016], [-0.016, 6.202, 20.364], [6.234, 3.482, 19.266], [4.527, 7.276, 13.624], [7.96, 1.032, 20.888], [5.389, 6.221, 19.179], [5.187, 8.906, 13.902], [8.36, 9.513, 16.296], [1.158, 1.253, 19.283], [5.202, 1.375, 17.403]]}, "notes_on_the_results": {"known_limit": "Where our DFT code holds a lanthanide's 4f shell in the core, it uses pslibrary's PAW files with an added f projector. That projector was set by agreement with VASP, so a repeat in VASP isn't wholly independent. "}, "run_times": ["melt and quench of 2 cells with the learned potential PET-MAD, 64 runs (167 atoms): 3,159 to 6,174 s each on 4 vCPUs (AMD EPYC).", "r²SCAN relaxation in our DFT code, 128 runs (167 atoms): 173 to 892 s each on 16 vCPUs (AMD EPYC, Intel Xeon).", "HSE06 single point in our DFT code, 4 runs (167 atoms): 528 to 905 s each on 16 vCPUs (AMD EPYC)."]}